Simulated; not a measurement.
{"formula": "C4H12GaNO", "space_group": "P2_1/c", "property": "band gap", "method": {"name": "HSE06, without phonons or spin–orbit coupling, but for the values that name the coupling", "program": "dft", "known_error": "In our tests on crystals of molecules or rare-gas atoms, HSE06's gap was 2 to 4.6 eV narrower than our G₀W₀'s and 3.8 narrower than one measured band gap, though 0.3 above one edge of absorption."}, "notes": ["Coordinates of k are in the reciprocal axes of the conventional cell."], "values": {"band_gap_eV": 6.0, "gap_type": "indirect, but nearly direct", "valence_top_at": "zone-boundary point k = (0.5, 0, 0)", "conduction_bottom_at": "Γ", "least_direct_gap_eV": 6.03, "least_direct_gap_at": "Γ", "band_gap_with_spin_orbit_eV": 6.0}, "structure": {"cell": {"a": 6.869, "b": 8.519, "c": 11.316, "beta": 99.59}, "sites": [["N", "4e", 0.0656, 0.1118, 0.382], ["H", "4e", 0.0096, 0.7446, 0.276], ["H", "4e", 0.0529, 0.5393, 0.2907], ["H", "4e", 0.1238, 0.5869, 0.5065], ["H", "4e", 0.1935, 0.1108, 0.2256], ["H", "4e", 0.1688, 0.1581, 0.9122], ["H", "4e", 0.2147, 0.2168, 0.539], ["H", "4e", 0.3473, 0.5965, 0.6098], ["H", "4e", 0.3045, 0.0996, 0.7172], ["H", "4e", 0.3571, 0.1962, 0.4213], ["H", "4e", 0.3439, 0.6441, 0.4574], ["H", "4e", 0.4373, 0.5741, 0.261], ["H", "4e", 0.509, 0.0467, 0.6491], ["Ga", "4e", 0.2082, 0.626, 0.065], ["C", "4e", 0.0487, 0.1284, 0.2516], ["C", "4e", 0.2116, 0.2237, 0.4427], ["C", "4e", 0.2608, 0.6528, 0.5316], ["C", "4e", 0.3814, 0.4991, 0.1842], ["O", "4e", 0.1325, 0.5453, 0.9079]], "relaxed_in": "r²SCAN+rVV10", "starting_structure": "a measured one from the Crystallography Open Database"}, "ground_state": {"method": "r²SCAN+rVV10", "program": "dft", "energy_above_hull_meV_per_atom": 226, "band_gap_eV": 4.85, "magnetic_order": "none"}, "notes_on_the_results": {"notes": ["Spin–orbit coupling doesn't change the gap in r²SCAN on this structure, and so is taken not to change HSE06's.", "The remaining notes are on the crystal's structure and ground state.", "Its volume ends 6% smaller than in the measured structure from which it began. The calculation leaves out thermal and zero-point expansion."]}, "run_times": {"this_property": ["HSE06 single point with band energies (76 atoms, 12 k-points, bands at 6 k-points): 39 s on 32 vCPUs (Intel Xeon).", "r²SCAN single point, 2 runs (76 atoms): 11 s (16 k-points) and 18 s (72 k-points) on 16 vCPUs.", "r²SCAN single point with band energies, 2 runs (76 atoms, 16 k-points): 24 s (bands at 26 k-points) and 63 s (bands at 69 k-points) on 16 vCPUs (Intel Xeon).", "r²SCAN+SOC single point with band energies (76 atoms, 16 k-points, with a search for the band edges over many further k-points): 49 s on 16 vCPUs (Intel Xeon).", "Together these used 65 vCPU-minutes.", "Of these, the runs added for a study of the band edges with spin–orbit coupling (methods run: r²SCAN, r²SCAN+SOC) used 44 vCPU-minutes.", "A calculation may also rest on runs that weren't added for it."]}}